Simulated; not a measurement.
{"formula": "LaYPd5Ga2", "space_group": "P4/mmm", "property": "orbital make-up of the electronic states", "method": {"name": "r²SCAN, with Löwdin's projections of the states", "program": "our DFT code", "known_error": "In our tests on 61 crystals, our DFT code and VASP agreed within 0.05 eV on a centre and 1 point on a share nine times in ten, but another choice of orbitals often changes a share by 10 to 60% of itself, and typically moves a centre by 0.1 eV, or by 0.3 for an early metal's d and 0.7 for a metal's p."}, "notes": ["Our DFT code projects the states on free atoms' orbitals, made orthogonal by Löwdin's method, and our own script averages over energy, so counts and shares are approximate.", "A shell's centre is the mean energy of the middle 80% of its filled states, over all its element's atoms, and its marks are the means around their 10% and 90% points. Its count includes its share of the bonds, so a formally empty shell has one too.", "Energies are from the Fermi level, and states are counted down to −12 eV, or −17 for La 5d, Y 4d, Ga 4s and Ga 4p. A shell may have gaps between its marks, so its centre is a mean and needn't be a level. Weight in a distant band can pull a mark far out, and the centre too.", "Densities of states are of both spins, and are converged to about 5%, except beside narrow peaks and in dips. Those at the Fermi level are averaged over about 0.1 eV, so beside a steep edge they take in its tail.", "The rest of the states lies in shells that aren't named, such as most elements' outer s, or in no orbital, as between the atoms. Most metals' empty p shells aren't projected on, so their neighbours' counts and shares take in part of that weight.", "The d shells of La and Y are wide enough to take in part of the neighbours' states, so their weight in the filled states and at the Fermi level can be too high.", "The f shell of La is empty in the free atom, so its count is mixed in from other states, and its weight in the filled states and at the Fermi level depends much on the projection."], "structure": {"cell": {"a": 4.248, "c": 9.228}, "sites": [["La", "1a", 0, 0, 0], ["Y", "1b", 0, 0, 0.5], ["Pd", "1c", 0.5, 0.5, 0], ["Pd", "4i", 0, 0.5, 0.2297], ["Ga", "2h", 0.5, 0.5, 0.366]], "relaxed_in": "r²SCAN", "starting_structure": "a calculated one from the Alexandria database"}, "values": {"filled_shells": {"La 5d": {"electrons_per_atom": 2.2, "centre_eV": -3.03, "lower_mark_eV": -4.8, "upper_mark_eV": -0.5}, "La 4f": {"electrons_per_atom": 0.2, "centre_eV": -2.81, "lower_mark_eV": -4.1, "upper_mark_eV": -0.9}, "Y 4d": {"electrons_per_atom": 1.7, "centre_eV": -2.79, "lower_mark_eV": -6.7, "upper_mark_eV": -0.2}, "Pd 4d": {"electrons_per_atom": 9.3, "centre_eV": -3.2, "lower_mark_eV": -4.5, "upper_mark_eV": -1.9}, "Ga 4s": {"electrons_per_atom": 1.1, "centre_eV": -7.27, "lower_mark_eV": -8.8, "upper_mark_eV": -2.8}, "Ga 4p": {"electrons_per_atom": 2.4, "centre_eV": -2.99, "lower_mark_eV": -5.9, "upper_mark_eV": -0.4}}, "states_at_the_fermi_level_per_eV_per_atom": 0.53, "mean_states_per_eV_per_atom_in_ranges_from_the_fermi_level": {"−1.5 to 0 eV": 0.41, "−0.3 to 0 eV": 0.5, "0 to 0.3 eV": 0.47, "0 to 1.5 eV": 0.41}, "shares_at_the_fermi_level_percent": {"Pd 4d": 24, "Y 4d": 23, "Ga 4p": 23, "La 5d": 10, "Ga 4s": 1, "La 4f": 1, "the rest": 17}, "states_at_the_fermi_level_per_eV_per_atom_of_its_element": {"La 5d": 0.46, "La 4f": 0.042, "Y 4d": 1.11, "Pd 4d": 0.23, "Ga 4s": 0.034, "Ga 4p": 0.55}}, "ground_state": {"method": "r²SCAN", "program": "our DFT code", "energy_above_hull_meV_per_atom": 73, "magnetic_order": "none"}, "notes_on_the_results": {"notes": ["Within 1.5 eV of the Fermi level the density of states, per eV and atom and averaged over about 0.1 eV, is highest (0.78) at the lower end of that range. Within 1.5 eV of the Fermi level it is lowest (0.25) at −0.90 eV."]}, "run_times": {"this_property": ["Our DFT code, r²SCAN single point with density of states (9 atoms, 324 k-points, 1,792-point k-mesh for the density of states): 13 s on 16 vCPUs (AMD EPYC)."]}}